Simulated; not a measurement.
{"formula": "ZnGeP2", "space_group": "I-42d", "property": "barrier to an ion's migration", "of": {"ion": "Zn", "charge": 2, "mechanism": "interstitial", "path": "the easiest"}, "method": {"name": "r²SCAN in a supercell, on paths from nudged elastic bands in the learned potential PET-MAD", "program": "The DFT code, with UPET 0.3.1 and ASE 3.30 for the paths", "known_error": "For insulators' own interstitials we have compared only four barriers with measurements, and plain r²SCAN was 0.2 to 0.4 eV too low for F in three fluorites, and 0.06 for Ag in AgBr."}, "notes": ["The barrier is the least energy, above the lowest form of one isolated interstitial, at which the hops that were found join into an endless path. The energy to make the interstitial, its binding to other defects, and zero-point motion are left out.", "The supercell has 64 atoms and repeats every 10.9 Å, with the crystal's lattice held. The interstitial is made by adding Zn²⁺, against a uniform background charge, so no polaron goes with it.", "The potential's own values, the hops' lengths and the size corrections come from structures that the learned potential PET-MAD relaxed and DFT didn't. The potential was trained on r²SCAN, and has no notion of charge.", "Each energy has its own size correction, for the strain between the defect and its periodic copies, which the potential finds in a cell of 320 atoms.", "Fixed settings of the search for hops, unless a run says otherwise: BFGS relaxes the defect's forms to 0.015 eV/Å or for 150 steps, whichever comes first. A band starts with 5 to 9 images between its ends, and has springs of 1 eV/Å² and the improved tangent. FIRE moves it to 0.3 eV/Å or for 25 steps, and then, with its top image climbing and looser limits for the others, to 0.04 eV/Å or for 80 steps. A band that passes a resting place is split there. A top image that hasn't settled is then moved on its own, by BFGS. A hop is given up if its ends relax to other places, if over 0.12 eV/Å is left on its top image, or if an atom jumps over 2.2 Å between images. In a larger cell BFGS relaxes each form and saddle to 0.01 eV/Å or for 110 steps, with a saddle kept from moving along its band. Any band still running 120 minutes into the search is stopped, and so is any relaxation at 180 minutes.", "Fixed settings of DFT's correction of a hop: it takes up to 10 quasi-Newton steps, which start from the potential's force constants and move no atom over 0.2 Å. They end once the next is predicted to change the energy by under 0.02 eV, or 0.06 after the last that is allowed, and that change is added. A saddle whose first forces reach 0.15 eV/Å (rms) is also tested by a step off it, if any step is left.", "The remaining notes are on the crystal's structure and ground state.", "The gap in r²SCAN is typically 20 to 30% too narrow, by our tests."], "caution": "Some of these results are doubtful; see the notes after them.", "values": {"barrier_eV": 0.38, "path_crosses_the_crystal": "along a, or along a like direction in a separate row", "hops_calculated_in_DFT": [{"between": "form A and form B", "length_Å": 2.09, "saddle_above_the_lowest_form_eV": 0.38}], "energy_above_the_lowest_form_eV": {"form A": 0.0, "form B": 0.38}, "size_correction_in_the_barrier_eV": 0.01, "by_the_learned_potential_alone": {"barrier_eV": 0.43, "energies_along_the_limiting_hop_without_size_correction_eV": [0.0, 0.12, 0.3, 0.41, 0.43, 0.42, 0.39], "limiting_hop_bows_by_Å": 0.0}}, "structure": {"cell": {"a": 5.447, "c": 10.73}, "sites": [["Zn", "4a", 0, 0, 0], ["Ge", "4b", 0, 0, 0.5], ["P", "8d", 0.2542, 0.25, 0.125]], "relaxed_in": "r²SCAN", "starting_structure": "a measured one from the Crystallography Open Database"}, "ground_state": {"method": "r²SCAN", "program": "dft", "energy_above_hull_meV_per_atom": 0, "magnetic_order": "none"}, "notes_on_the_results": {"notes": ["As the potential relaxes it, without DFT, the interstitial can rest in several forms. Form A is at (0.00, 0.00, 0.24), with 4 P at 2.39 Å and 3 Ge at 2.88 to 2.93 Å. Form B, which is 0.42 eV higher, is at (0.25, 0.32, 0.37), with 5 P at 2.46 to 2.75 Å, 2 Ge at 2.72 Å and 2 Zn at 2.40 Å.", "The limiting hop runs uphill nearly all the way, so the barrier is the interstitial's own energy at its upper end, from which it has next to no barrier against falling back. For the lowest interstitial and the other form, DFT's energy is that of a structure which the potential relaxed and DFT didn't, since DFT's forces on it were already small.", "Where the potential has the limiting hop's saddle, the moving Zn has 3 P at 2.35 to 2.42 Å and 1 Ge at 2.62 Å (of the other atoms the nearest is Zn, at 2.40 Å). If its nearest P at the saddle had stayed where they are in the perfect crystal, they would be 2.22 to 2.41 Å away.", "On the potential's interstitial and saddle, r²SCAN found forces of 0.07 eV/Å (rms). Relaxing the saddle in r²SCAN moved atoms by up to 0.07 Å. That took 1 step for the saddle.", "Joining hops into one network in all three directions takes 0.64 eV, by a calculation that rests partly on structures which only the potential relaxed.", "In the supercell the potential has 0.43 eV for the saddle that limits its own easiest path, and on the same structures, with no atom moved, a second potential, PET-OMat, has 0.43 eV.", "The search follows a limited number of forms and hops, and can miss a lower path. Of 11 candidate hops, 9 were followed to a saddle, and 1 of those proved to be several hops in a row.", "The remaining notes are on the crystal's structure and ground state.", "Learned potentials relaxed some other structures of this formula and put them higher, and DFT didn't calculate them, so one may still be lower."]}, "run_times": {"this_property": ["The learned potential PET-MAD, relaxations and nudged elastic bands for an interstitial's hops (65 atoms, at least 9 paths, minima and saddles relaxed again with 321 atoms): 7.5 min on 16 vCPUs (AMD EPYC).", "The learned potential PET-MAD, finite-difference Hessian to precondition DFT's steps, 3 runs (65 atoms): 40 to 41 s each on 4 vCPUs (Intel Xeon), summing to 2.0 min.", "r²SCAN single point, 4 runs (65 atoms, 1 k-point, charged cell): 23 to 27 s each on 4 vCPUs (AMD EPYC), summing to 1.7 min.", "Together these used 2.2 vCPU-hours."]}}